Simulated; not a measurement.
{"formula": "ScMn6Sn6", "space_group": "P6/mmm", "property": "altermagnetism and spin splitting", "method": {"name": "r²SCAN", "program": "dft", "known_error": "Its classing of a given order agreed with a second analysis for all 137 antiferromagnets in our tests, so it is as sure as the calculated order and structure."}, "notes": ["The values leave out spin–orbit coupling.", "The remaining notes are on the crystal's structure and ground state.", "r²SCAN can give a metal moments that are too large, or that the real one lacks, and can choose the wrong order.", "r²SCAN's large moments on Mn made several metals' volumes over 5% too large in our tests."], "caution": "The crystal's structure or ground state is in some doubt; see the notes after the results.", "values": {"is_altermagnet": false, "largest_spin_moment_within_a_sphere_μB": 3.57, "best_other_order_less_best_altermagnet_meV_per_magnetic_atom": -101}, "measured": ["Measured: ordered moment 2.15 μB (for Mn, roughly, at 2 K, by neutron diffraction).", "Measured: ordered moment 2.15 μB (powder, for Mn, 2 K, neutron diffraction).", "Measured: ordered moment 2.19 μB (for Mn, 2 K, neutron diffraction)."], "structure": {"cell": {"a": 5.57, "c": 9.061}, "sites": [["Sc", "1a", 0, 0, 0], ["Mn", "6i", 0.5, 0, 0.2466], ["Sn", "2c", "1/3", "2/3", 0], ["Sn", "2d", "1/3", "2/3", 0.5], ["Sn", "2e", 0, 0, 0.3324]], "relaxed_in": "r²SCAN", "starting_structure": "a calculated one from the Materials Project"}, "ground_state": {"method": "r²SCAN", "program": "dft", "energy_above_hull_meV_per_atom": 3, "magnetic_order": "antiferromagnetic", "kind_of_order_is_decided_in_this_method": false}, "notes_on_the_results": {"notes": ["In the calculated order, spins are opposed in 1/3 of the Mn–Mn pairs at 2.78 Å. The real crystal's pattern can be another.", "It isn't an altermagnet, since a translation takes one spin's atoms to the other's, which makes the two spins' bands the same at every k-point. Of the orders that were searched, the best altermagnet lies 101 meV per Mn higher. That compares the best order of each sort on the structure and k-points of the search's rougher runs, and so leaves out what each gains by relaxing.", "The remaining notes are on the crystal's structure and ground state.", "The magnetic order is undecided, since the lowest states are too close to rank with confidence.", "In its magnetic order, a distortion strains the crystal by up to 0.7% and shifts atoms by up to 0.03 Å, which is averaged out in the structure that is given."]}}